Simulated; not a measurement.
{"formula": "CaLaPt4", "space_group": "F-43m", "property": "plasma frequency and Fermi velocity", "method": {"name": "r²SCAN", "program": "The DFT code and BoltzTraP2 26.3.1", "known_error": "In our tests on 28 metals, its plasma frequencies missed the measured ones by 13% in the median and were mostly too high, most of all in the magnets Fe and FeSn, at 1.7 and 2.6 times the measured."}, "notes": ["BoltzTraP2 interpolated the bands from 72 irreducible k-points. The sums over the Fermi surface are at 300 K, without spin–orbit coupling. The plasma frequency is Drude's, unscreened. All electrons are taken to have one mean free path λ, which isn't calculated. Correlations that make electrons heavier are left out."], "structure": {"cell": {"a": 7.742}, "sites": [["Ca", "4a", 0, 0, 0], ["La", "4c", 0.25, 0.25, 0.25], ["Pt", "16e", 0.6255, 0.6255, 0.6255]], "relaxed_in": "r²SCAN", "starting_structure": "a calculated one from the Alexandria database"}, "values": {"plasma_frequency_eV": 4.46, "rms_fermi_velocity_1e5_m_per_s": 4.38, "resistivity_times_mean_free_path_1e-16_ohm_m2": 11.8}, "ground_state": {"method": "r²SCAN", "program": "dft", "energy_above_hull_meV_per_atom": 0, "magnetic_order": "none"}, "notes_on_the_results": {"notes": ["On their own k-mesh, these sums have 0.77 states per eV and atom at the Fermi level."]}, "run_times": {"this_property": ["r²SCAN single point with band energies, 3 runs (6 atoms, 7×7×7 k-mesh): from 11 s (bands at 35 k-points) to 49 s (bands at 320 k-points) on 4 vCPUs (AMD EPYC), summing to 76 s.", "BoltzTraP2, band interpolation and Boltzmann transport, 2 runs (6 atoms, 6 bands): 6 s (35 irreducible k-points) and 8 s (72 irreducible k-points) on 4 vCPUs (AMD EPYC).", "Together these used 6.0 vCPU-minutes."]}}